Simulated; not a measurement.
{"formula": "Ti4ZnBi", "space_group": "Cmmm", "property": "orbital make-up of the electronic states", "method": {"name": "r²SCAN, with Löwdin's projections of the states", "program": "our DFT code", "known_error": "In our tests on 61 crystals, our DFT code and VASP agreed within 0.05 eV on a centre and 1 point on a share nine times in ten, but another choice of orbitals often changes a share by 10 to 60% of itself, and typically moves a centre by 0.1 eV, or by 0.3 for an early metal's d and 0.7 for a metal's p."}, "notes": ["Our DFT code projects the states on free atoms' orbitals, made orthogonal by Löwdin's method, and our own script averages over energy, so counts and shares are approximate.", "A shell's centre is the mean energy of the middle 80% of its filled states, over all its element's atoms, and its marks are the means around their 10% and 90% points. Its count includes its share of the bonds, so a formally empty shell has one too.", "In our tests against measurement (in arXiv:1505.05245 and arXiv:2007.11150), r²SCAN put the d states of Zn and Cd 1.6 to 3.2 eV too high.", "Energies are from the Fermi level, and states are counted down to −17 eV. A shell may have gaps between its marks, so its centre is a mean and needn't be a level. Weight in a distant band can pull a mark far out, and the centre too.", "Densities of states are of both spins, and are converged to about 5%, except beside narrow peaks and in dips. Those at the Fermi level are averaged over about 0.1 eV, so beside a steep edge they take in its tail.", "The rest of the states lies in shells that aren't named, such as most elements' outer s, or in no orbital, as between the atoms. Most metals' empty p shells aren't projected on, so their neighbours' counts and shares take in part of that weight.", "These states are calculated without spin–orbit coupling, which would split Bi 6p."], "caution": "The crystal's structure or ground state is in some doubt; see the notes after the results.", "structure": {"cell": {"a": 4.838, "b": 9.448, "c": 4.695}, "sites": [["Ti", "4i", 0, 0.324, 0], ["Ti", "4j", 0, 0.1692, 0.5], ["Zn", "2a", 0, 0, 0], ["Bi", "2c", 0.5, 0, 0.5]], "relaxed_in": "r²SCAN", "starting_structure": "a calculated one from the Alexandria database"}, "values": {"filled_shells": {"Ti 3d": {"electrons_per_atom": 3.0, "centre_eV": -1.3, "lower_mark_eV": -3.6, "upper_mark_eV": -0.4}, "Zn 3d": {"electrons_per_atom": 9.9, "centre_eV": -7.22, "lower_mark_eV": -7.3, "upper_mark_eV": -7.1}, "Bi 6s": {"electrons_per_atom": 1.6, "centre_eV": -12.21, "lower_mark_eV": -12.5, "upper_mark_eV": -9.1}, "Bi 6p": {"electrons_per_atom": 3.8, "centre_eV": -3.96, "lower_mark_eV": -6.0, "upper_mark_eV": -1.7}}, "states_at_the_fermi_level_per_eV_per_atom": 0.5, "mean_states_per_eV_per_atom_in_ranges_from_the_fermi_level": {"−1.5 to 0 eV": 1.09, "−0.3 to 0 eV": 0.55, "0 to 0.3 eV": 0.64, "0 to 1.5 eV": 1.05}, "shares_at_the_fermi_level_percent": {"Ti 3d": 86, "Bi 6p": 2, "the rest": 11}, "states_at_the_fermi_level_per_eV_per_atom_of_its_element": {"Ti 3d": 0.65, "Zn 3d": 0.011, "Bi 6s": 0.007, "Bi 6p": 0.051}}, "ground_state": {"method": "r²SCAN", "program": "our DFT code", "energy_above_hull_meV_per_atom": 75, "magnetic_order": "antiferromagnetic"}, "notes_on_the_results": {"notes": ["Within 1.5 eV of the Fermi level the density of states, per eV and atom and averaged over about 0.1 eV, is highest (2.31) at −0.90 eV. It stays above half of that from −1.18 to −0.73 eV. Within 1.5 eV of the Fermi level it is lowest (0.49) at −0.05 eV.", "The remaining notes are on the crystal's structure and ground state.", "Only some starts reach its moments, and DFT often gives such a metal moments that the real one lacks, so this one's may not be real."]}, "run_times": {"this_property": ["Our DFT code, r²SCAN single point with density of states (6 atoms, 8×8×8 k-mesh, 3,150-point k-mesh for the density of states, spin-polarised): 77 s on 16 vCPUs (AMD EPYC)."]}}